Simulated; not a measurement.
{"formula": "Al2SiO5", "space_group": "Pnma", "property": "point defect", "of": {"defect": "interstitial Al"}, "method": {"name": "r²SCAN supercell at one k-point, searched from several starting structures in PBEsol, corrected for its size, and set against HSE06's band edges", "program": "VASP 6.6.1, with our DFT code for the band edges and the permittivity, and pydefect 0.10.1 for the correction"}, "notes": ["Charges from +3 to −3 were calculated, in a supercell of 64 atoms whose images lie 9.5 Å apart. There, at one mean-value k-point, away from Γ, VASP relaxed 16 defect structures with PBEsol, and then, with r²SCAN, the best at each charge that the defect held. A relaxation stops, often at its first step in the second functional, once it is predicted to gain under 4 meV more in the first or 8 meV in the second, and that gain is counted. One that runs out of steps may have up to 50 meV left. The size correction (after Kumagai and Oba) uses a static permittivity of 6.5 to 7.5 by axis.", "The remaining notes are on the crystal's structure and ground state.", "The gap in r²SCAN is typically 20 to 30% too narrow, by our tests."], "caution": "Some of these results are doubtful; see the notes after them.", "structure": {"cell": {"a": 7.68, "b": 5.767, "c": 7.499}, "sites": [["Al", "4a", 0, 0, 0], ["Al", "4c", 0.1549, 0.25, 0.3575], ["Si", "4c", 0.3403, 0.25, 0.8464], ["O", "4c", 0.0017, 0.25, 0.5231], ["O", "4c", 0.0665, 0.25, 0.1431], ["O", "4c", 0.4091, 0.25, 0.6399], ["O", "8d", 0.2227, 0.0143, 0.8742]], "relaxed_in": "r²SCAN", "starting_structure": "a measured one from the Crystallography Open Database"}, "values": {"host_band_gap_eV": 7.07, "stable_charges": [3, 2, 1, 0, -2], "further_charges_may_be_stable": true, "transition_levels": [{"charges": "+3/+2", "above_valence_band_eV": 4.51, "below_conduction_band_eV": 2.56}, {"charges": "+2/+1", "above_valence_band_eV": 4.87, "below_conduction_band_eV": 2.21}, {"charges": "+1/0", "above_valence_band_eV": 5.19, "below_conduction_band_eV": 1.88}, {"charges": "0/-2", "above_valence_band_eV": 6.57, "below_conduction_band_eV": 0.51}], "formation_energy_with_fermi_level_at_valence_band_top_eV": {"+3": -6.92, "+2": -2.41, "+1": 2.45, "0": 7.64, "-1": 14.25, "-2": 20.77, "-3": 28.58}, "formation_energy_with_fermi_level_in_mid_gap_eV": 3.68, "growth_for_these_energies": {"favours_the_defect": "most", "chemical_potentials_from_elements_at_0_K_eV": {"Al": -1.47}, "in_equilibrium_with": ["elemental Si", "solid Al₂O₃ from the Materials Project"]}, "opposite_growth": {"chemical_potentials_from_elements_at_0_K_eV": {"Al": -6.63}, "in_equilibrium_with": ["O₂ gas at 1000 K and 1 bar", "solid SiO₂ from the Materials Project"], "adds_to_formation_energy_eV": 5.16}, "unpaired_electrons": {"+3": 0, "+2": 1, "+1": 0, "0": 1, "-2": 1}, "capture_of_a_carrier": {"charge_before": 2, "captures": "hole", "zero_phonon_line_eV": 4.51, "relaxation_energy_eV": 2.02, "mean_phonon_energy_meV": 68, "huang_rhys_factor": 29.9, "classical_barrier_to_nonradiative_capture_eV": 0.77, "emission_peak_if_radiative_eV": 2.49, "emission_width_at_300_K_eV": 0.94}}, "ground_state": {"method": "r²SCAN", "program": "our DFT code", "energy_above_hull_meV_per_atom": 0, "magnetic_order": "none"}, "notes_on_the_results": {"notes": ["Aligned by the mean electrostatic potential, HSE06's valence-band top lies 0.90 eV below r²SCAN's, and its conduction-band bottom 0.20 eV above r²SCAN's, whose gap is 5.97 eV with the supercell's settings. Unless it is said below, a deep level stays put while those edges move, so its depth changes by that edge's shift.", "The level (0/−2) takes more than one electron at once, but there the charge −1 lies 0.05 eV higher, so near that a negative U isn't shown.", "At a charge of +3, it has 5 O at 1.84 to 2.16 Å. At a charge of +2, with one unpaired electron and 42% of the atoms' spin on one Al, it has 4 O at 1.86 to 1.96 Å. At a charge of +1, it has 4 O at 1.91 to 2.33 Å, and one O atom has moved 0.9 Å away from it. At a charge of 0, with one unpaired electron and 47% of the atoms' spin on one Si and one Al, it has 3 O at 1.79 to 2.07 Å, and one O atom has moved 1.5 Å away from it. At a charge of −2, with one unpaired electron and 47% of the atoms' spin on one Si and one Al, it has 2 O at 1.88 to 2.01 Å and 1 Si at 2.24 Å, and one O atom has moved 1.6 Å away from it.", "At a charge of −3 it or the atoms near it can rearrange, but the best such structure that was found misses being stable by 0.74 eV where it comes nearest: it has 2 O at 2.08 to 2.35 Å, 3 Si at 2.33 to 2.47 Å and 1 Al at 2.47 Å, and one O atom has moved 0.7 Å away from it.", "From its element at 0 K, whatever else that would form, it costs 1.46 eV less.", "At a charge of +2 the defect can capture a hole from the valence-band top, which frees 4.51 eV. The atoms then move, by 2.9 amu^½ Å in mass-weighted distance, and give 2.02 eV to phonons, so the emission peaks at 2.49 eV. Of that relaxation, 0.51 eV is the correction for the cell's size, mostly for the ions' polarisation beyond it. The motion and its forces are only those within the cell. By the forces that set off that motion, the phonons' mean energy is 68 meV, and so the Huang–Rhys factor is 30. That makes the band 0.87 eV wide at half its height in the cold, and 0.94 eV at 300 K. The two states' parabolas cross 0.77 eV up, which is the classical barrier to capture without light. Any error in HSE06's gap passes into these energies. Stiff modes rule the phonons' mean energy, so the Huang–Rhys factor is a lower bound. The hole is taken from its band's edge, though by this method it first traps itself in this crystal, by 1.06 eV, which would lower the zero-phonon line by as much. In our tests in GaN, this method's emission peaks were 0.15 to 0.9 eV too low.", "O₂ is taken as no richer than at 1000 K and 1 bar, and all else is at 0 K. With the Fermi level less than 2.31 eV above the valence-band top its energy is below zero, so it would form until it had pushed the Fermi level back.", "The size correction reaches 3.6 eV, so the energy at a charge of +3, +2 and −3 is less sure. Each charge's spin was chosen at a k-point that splits degenerate levels, and in PBEsol unless another came close there, so a higher one may be the true one. Only its likeliest places were calculated, so a lower one may have been missed. Only the nearest neighbours are listed, so longer bonds may be left out. HSE06 often makes so wide a gap too narrow, by a few tenths of an eV or, in the widest, by over 2 eV, so levels may lie further from one edge or both than is given, and one just inside the true gap may be missed. The edges' error also passes into the formation energies of charged states, and of those with a shallow or localised carrier.", "Another form of this crystal is 5 meV per atom lower, so this one may be unstable to a distortion that this supercell can't hold."], "on_the_method": {"known_error": "This sort of defect wasn't checked systematically, but donors' levels deeper than 0.1 eV were 0.4 eV from measured ones on average, and anion vacancies' 0.6 eV; formation energies were 0.5 eV off for Schottky and Frenkel pairs, nearly all in halides, and a like calculation of neutral oxygen vacancies was 0.8 eV off."}}, "run_times": {"this_property": ["Our DFT code, r²SCAN single point (32 atoms, 36 k-points): 11 s on 4 vCPUs (AMD EPYC).", "Our DFT code, HSE06 single point with band energies (32 atoms, 16 k-points, bands at 2 k-points): 62 s on 16 vCPUs (AMD EPYC).", "Our DFT code, r²SCAN single point with band energies (32 atoms, 54 k-points, bands at 4 k-points): 15 s on 4 vCPUs (AMD EPYC).", "Our DFT code, r²SCAN DFPT Γ-point phonons, permittivity and Born charges with their ground state (32 atoms, 36 k-points, further k-points of its own for the field's response): 47 s on 16 vCPUs (AMD EPYC).", "pydefect, finite-size charge corrections, 22 runs: 1 to 2 s each on 4 vCPUs, summing to 41 s.", "Its runs, timed or not, include those on the perfect crystal, and any on an element, but not those behind its hull of competing phases."]}}